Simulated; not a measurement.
{"formula": "Sn4S5", "space_group": "I4/m", "property": "optical response and colour of a metal", "method": {"name": "r²SCAN+rVV10", "program": "dft", "known_error": "In our tests on 21 metals, its reflectance near 633 nm missed the measured one by 4 percentage points in the median, but by 19 to 28 in copper, TiN and AuAl₂, and in an earlier test by 38 in VN."}, "notes": ["The spectrum is that of independent particles, without local fields or spin–orbit coupling. The free electrons' damping isn't calculated, but taken as 0.1 eV. The transitions between bands are smeared by 0.1 eV, and their lifetimes, which would smooth peaks and dips, are left out.", "A reflectance is a flat surface's at normal incidence, and the colour is that of its mirror reflection in daylight. They and ε are means over polarisations. The film is free-standing and has that mean ε, and the sunlight is AM1.5G. The sphere is far smaller than the wavelength, and a value for a range is a mean over photon energy.", "The lowest plasmon is taken as the first energy at which ε₁ rises through zero with an ε₂ under 2, or under 5 if that zero is sharp. The strongest peak of energy loss can lie far higher."], "values": {"unscreened_plasma_energy_of_free_electrons_eV": 3.73, "least_unscreened_plasma_energy_over_polarisations_eV": 3.38, "polarisation_of_plasmon_and_onset": "along c", "lowest_plasmon_eV": 1.26, "interband_onset_eV": null, "width_of_clear_window_above_plasmon_eV": 0.0, "reflectance_percent": {"450 nm": 47, "550 nm": 41, "633 nm": 32, "650 nm": 30}, "permittivity_at_633_nm": {"ε1": 12, "ε2": 4.4}, "interband_ε2": {"0.5 eV": 28, "0.75 eV": 16, "1 eV": 10, "1.25 eV": 4.8, "1.5 eV": 3.6, "2 eV": 4.9, "3 eV": 18, "5 eV": 8.5}, "colour_CIELAB": {"L*": 69, "a*": -5, "b*": -8, "C*": 9}, "sunlight_absorbed_by_an_opaque_piece_percent": 56, "daylight_through_a_10_nm_film_percent": 35, "width_of_hyperbolic_range_eV": 0.0, "absorption_of_a_small_sphere_in_water_um2_per_um3": {"400 to 700 nm": 7.9, "700 to 1350 nm": 12}, "mean_interband_ε2_from_800_to_2500_nm": 11}, "structure": {"cell": {"a": 8.82, "c": 5.563}, "sites": [["Sn", "8h", 0.0942, 0.2928, 0], ["S", "2a", 0, 0, 0], ["S", "8h", 0.191, 0.5992, 0]], "relaxed_in": "r²SCAN+rVV10", "starting_structure": "a calculated one from the Alexandria database"}, "ground_state": {"method": "r²SCAN+rVV10", "program": "dft", "energy_above_hull_meV_per_atom": 105, "magnetic_order": "none"}, "notes_on_the_results": {"notes": ["The free electrons' plasma energy is 3.73 eV (3.4 across c and 4.4 along c). The plasmon is given for light polarised along c, where the crystal conducts best. With the transitions between bands, the lowest plasmon lies at 1.26 eV, where that polarisation's ε₁ rises through zero and ε₂, with the free electrons' part, is 2.8. With such a loss a zero counts only if its width is under a fifth of its energy, and this one's width is 0.20 eV, which depends on the assumed damping. By axis, the lowest plasmons are: none under 8 eV (a zero at 1.37 eV is too damped) across c and 1.26 eV along c.", "Up to 8 eV, the mean ε₂ of the transitions between bands has a local peak of 19 at 3.0 eV. For light polarised along c, the ε₂ of the transitions between bands is already over 1 at 0.3 eV, the lowest energy that is looked at, so no onset is given. It is over 1 at the plasmon, so no clear window, in which it would stay under 1, opens there.", "At 633 nm, by axis, ε is 10 + 3.6i across c and 17 + 5.8i along c. Depending on the polarisation, it reflects 29% across c and 39% along c, a contrast of 10 points.", "Between 0.5 and 5 eV, a small sphere of it in water absorbs with its most prominent peak at 1.19 eV, where its cross-section for each volume is 21 μm² per μm³ and ε is −1.9 + 3.3i for the polarisation that absorbs most. By 5 eV that cross-section has risen further, to 63. The sphere's plasmon needs ε₁ near −3.5 and a small ε₂.", "From 3.03 eV to 3.76 eV, ε₁ is negative for one polarisation and positive for another, and that is the widest of several such stretches. But to count as hyperbolic it has to be larger in size than ε₂ in both, and no such range is 0.05 eV wide. Within that stretch it comes nearest at 3.19 eV, where ε is 3.0 + 18i across c and −2.7 + 16i along c."]}, "run_times": {"this_property": ["r²SCAN+rVV10 single point with independent-particle optics (9 atoms, 320 k-points, 61 empty bands): 43 min on 4 vCPUs (AMD EPYC)."]}}